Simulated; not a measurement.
{"formula": "EuNi2Ge2", "space_group": "I4/mmm", "property": "Bader charges", "method": {"name": "r²SCAN, with Bader's analysis of the density", "program": "our DFT code", "known_error": "In our tests on over 100 crystals, our DFT code's and VASP's mean charges of an element differed by 0.01 e in the median, and by about 0.3 e at most, in perchlorates, where our DFT code's match a calculation with all the electrons."}, "notes": ["A Bader charge is not an oxidation state: in a salt it's usually smaller, and in an alloy it also counts how the atoms share the space.", "Our own script averages the atoms' charges, and gives any maximum of the density on a bond between two like atoms of a non-metal or metalloid to those atoms.", "Electrons between the atoms, as in an electride, count as an atom's unless the density has a maximum there.", "The remaining notes are on the crystal's structure and ground state.", "r²SCAN puts Eu's filled 4f levels too high, which narrows the gap of a compound of divalent Eu or closes it, and its volume can be 5% too small. It also binds trivalent Eu too weakly, by about 0.6 eV for each Eu atom beyond its usual error, in our test against measurement.", "r²SCAN can choose the wrong magnetic order in a metal."], "caution": "The crystal's structure or ground state is in some doubt; see the notes after the results.", "values": {"mean_charges_e": {"Eu": 1.39, "Ni": -0.29, "Ge": -0.41}, "mean_basin_volumes_Å3": {"Eu": 18.4, "Ni": 14.2, "Ge": 18.8}}, "structure": {"cell": {"a": 4.1, "c": 10.023}, "sites": [["Eu", "2a", 0, 0, 0], ["Ni", "4d", 0, 0.5, 0.25], ["Ge", "4e", 0, 0, 0.3654]], "relaxed_in": "r²SCAN", "starting_structure": "a calculated one from the Materials Project"}, "ground_state": {"method": "r²SCAN", "program": "our DFT code", "energy_above_hull_meV_per_atom": 0, "magnetic_order": "antiferromagnetic"}, "notes_on_the_results": {"notes": ["The remaining notes are on the crystal's structure and ground state.", "Learned potentials relaxed some other structures of this formula and put them higher, and DFT didn't calculate them, so one may still be lower."]}, "run_times": {"this_property": ["Our DFT code, r²SCAN single point with Bader charges (10 atoms, 576 k-points, spin-polarised): 70 s on 16 vCPUs (AMD EPYC)."]}}